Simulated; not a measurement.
{"material": "Pm-3m LaPd₃(110) on Fm-3m Ni(110)", "family": "joints between two conductors", "design": {"substrate": "Ni", "film": "LaPd3", "fit": 1}, "method": "One abrupt interface between two stoichiometric slabs in vacuum, at 0 K, with the film strained to the substrate. Indices are on the axes of each space group's standard setting. Each crystal was relaxed beforehand in r²SCAN+rVV10 in VASP. The learned potential PET-MAD ranked its faces and endings, and with D3 chose the arrangement, and but for magnetic metals and some other magnets set the film's thinning and inner displacements and each slab's far face, which DFT holds as they are. r²SCAN+rVV10 in our DFT code (PAW, 480 eV, dipole correction) relaxed up to 6 Å on each side of the interface, and the same atoms of each slab alone, for up to three pairs of endings. The values are those of the pair with the highest work of separation less the cost of its two cuts, which is the potential's less what the bare slabs gain in DFT.", "check_against_measurements": {"summary": "The works were compared with published values for 30 pairs. The 6 pairs of solid elements, whose values rest on estimated surface energies, were 0.27 J/m² off (root mean square), but the 24 of a metal on a carbide, nitride or boride, mostly measured as liquid drops and then raised by 28% (the median by which the solid metals' calculated surface energies exceed their liquids' measured surface tensions), were 1.3 J/m² too high on average, and their differences hardly beat predicting none (1.15 against 1.26 J/m²). The work functions of 41 faces, nearly all of elements, were 0.31 eV off, and 0.11 eV too low on average. Works between other compounds, and the distance, are unchecked. About a fifth of the library was added after this comparison: most of its magnets, ordered alloys and semimetals, every crystal of over 24 atoms, and those with Pr, Nd or a noble gas.", "properties": {"work of separation": {"bar": "missed, with an error in a change of 1.18 J/m², against a bar of 0.45 and 1.44 for predicting no change", "least_change_taken_as_resolved": "1.45 J/m²"}, "contact potential": {"bar": "missed, with an error in a change of 0.41 eV, against a bar of 0.30 and 0.82 for predicting no change", "least_change_taken_as_resolved": "0.45 eV"}}}, "warnings": ["Nothing tests how far the two crystals would react in time, or whether this interface could be grown. Other faces, endings or oxygen contents can give very different values."], "substrate": {"formula": "Ni", "space_group": "Fm-3m", "lattice_lengths_A": [3.469, 3.469, 3.469], "face": "(110)", "cells_in_the_ending": 1, "outer_planes_before_relaxing": "Ni, Ni at 1.2 Å, Ni at 2.5 Å", "bare_work_function_eV": 4.32}, "film": {"formula": "LaPd3", "space_group": "Pm-3m", "lattice_lengths_A": [4.184, 4.184, 4.184], "face": "(110)", "cells_in_the_ending": 1, "outer_planes_before_relaxing": "Pd₂, LaPd at 1.5 Å, Pd₂ at 3.0 Å", "on_the_relaxed_bare_face": "each element's outermost atom lies at a depth of 0.0 Å for Pd and 1.1 Å for La", "note": "The lattice lengths are the unstrained crystal's, and the bare levels the strained film's.", "bare_work_function_eV": 4.2}, "fit": "1 cell of LaPd₃(110) on 3 of Ni(110), with [001] along [1-1-2], in 25.5 Å² and 46 atoms; the film is strained by +1.6% and +1.6% in the plane and −1.1% along its normal", "values": {"work_of_separation_J_per_m2": 3.45, "shortest_distance_across_A": 2.43, "contact_potential_eV": -0.12}, "standard_errors": {"work_of_separation_J_per_m2": 0.07, "contact_potential_eV": 0.34, "shortest_distance_across_A": 0.03}, "definitions": {"work_of_separation_J_per_m2": "The energy to part the interface into two relaxed slabs, with the film still strained.", "shortest_distance_across_A": "The shortest distance between an atom of the substrate and one of the film.", "contact_potential_eV": "The film's work function less the substrate's, on the bare faces that join.", "standard_errors": "Rough allowances for tied endings, a field in a slab, charge in r²SCAN's bands or a semimetal's gap on the k-mesh. They aren't statistical, and leave out the method's own error."}, "search": ["the learned potential PET-MAD, with D3's dispersion, relaxed 30 placings of 3 pairs of endings, and has a work of separation of 3.87 J/m² for this one", "LaPd₃ ends, before relaxing and in one cell of its face, in Pd₂, LaPd at 1.5 Å, Pd₂ at 3.0 Å", "in the search, ferromagnetic Ni kept its bulk's structure throughout"], "other_endings": ["in the same DFT with LaPd₃ ending in Pd, LaPd at 1.5 Å, Pd₂ at 3.0 Å (the cut goes through a plane of Pd₂, and leaves it partly filled, with Pd), which ranks 0.13 J/m² behind: contact potential −0.81 eV and work of separation 3.32 J/m², with a bare work function of 3.51 eV for LaPd₃ and Pd–Ni nearest across (its joined cell's furthest atom, of Pd, moved 0.95 Å)", "in the same DFT with LaPd₃ ending in LaPd, Pd₂ at 1.5 Å, LaPd at 3.0 Å, which ranks 0.41 J/m² behind: contact potential −1.58 eV and work of separation 3.04 J/m², with a bare work function of 2.74 eV for LaPd₃ and Pd–Ni nearest across (its joined cell's furthest atom, of Pd, moved 2.18 Å; less sure, for a rearranged joined cell)", "another pair of endings ties with the first, in this ranking or in the potential's alone, so its values could have come first"], "bonding": "shortest distance across 2.43 Å (Pd–Ni, the film's atom first); contacts within 1.17 times their covalent radii and 0.7 Å of both atoms' shortest: Pd–Ni 39.2 per nm² at 2.43–2.88 Å", "structure": {"cell_A": [[2.453, 3.469, 0.0], [-4.906, 3.469, 0.0], [0.0, 0.0, 35.84]], "symbols": "Ni Ni Ni Ni Ni Ni Ni Ni Ni Ni Ni Ni Ni Ni Ni Ni Ni Ni Ni Ni Ni Ni Ni Ni Ni Ni Ni Ni Ni Ni La Pd Pd Pd La Pd Pd Pd La Pd Pd Pd La Pd Pd Pd", "substrate_atoms": 30, "positions_from_the_learned_potential_A": [[-1.23, 5.2, 6.62], [-2.45, 3.47, 7.84], [-1.23, 5.2, 9.07], [-2.45, 6.94, 10.3], [-1.23, 5.2, 11.52], [-2.45, 3.47, 12.75], [-1.23, 5.2, 13.97], [-2.45, 3.47, 15.2], [-1.23, 5.2, 16.43], [-2.45, 3.47, 17.65], [-3.68, 5.2, 6.62], [0.0, 0.0, 7.84], [1.23, 1.73, 9.07], [-0.0, 3.47, 10.3], [-3.68, 5.2, 11.52], [0.0, 0.0, 12.75], [1.23, 1.73, 13.97], [0.0, 0.0, 15.2], [1.23, 1.73, 16.43], [0.0, 0.0, 17.65], [-1.23, 1.73, 6.62], [0.0, 3.47, 7.84], [-1.23, 1.73, 9.07], [-2.45, 3.47, 10.3], [-1.23, 1.73, 11.52], [0.0, 3.47, 12.75], [-1.23, 1.73, 13.97], [0.0, 3.47, 15.2], [-1.23, 1.73, 16.43], [0.0, 3.47, 17.65], [1.44, 3.46, 29.22], [-1.01, 5.19, 29.02], [-3.51, 4.36, 27.84], [-0.96, 2.56, 27.84], [-1.02, 5.19, 26.26], [1.44, 3.46, 26.37], [-1.0, 2.59, 24.85], [-3.47, 4.33, 24.84], [1.43, 3.46, 23.43], [-1.0, 5.19, 23.34], [-3.39, 4.29, 21.97], [-1.03, 2.61, 21.91], [-1.13, 5.1, 20.24], [1.55, 3.5, 20.75], [-1.27, 1.91, 19.04], [-3.64, 4.97, 19.15]], "relaxed_positions_A": [[-1.23, 5.2, 6.62], [-2.45, 3.47, 7.84], [-1.23, 5.2, 9.07], [-2.45, 6.94, 10.3], [-1.23, 5.2, 11.52], [-2.45, 3.47, 12.74], [-1.23, 5.2, 13.96], [-2.45, 3.47, 15.17], [-1.22, 5.2, 16.43], [-2.45, 3.47, 17.54], [-3.68, 5.2, 6.62], [0.0, 0.0, 7.84], [1.23, 1.73, 9.07], [0.0, 3.47, 10.3], [-3.68, 5.2, 11.52], [-0.0, -0.0, 12.76], [1.23, 1.73, 13.98], [-0.01, -0.01, 15.22], [1.2, 1.7, 16.46], [-0.02, -0.1, 17.67], [-1.23, 1.73, 6.62], [0.0, 3.47, 7.84], [-1.23, 1.73, 9.07], [-2.45, 3.47, 10.3], [-1.23, 1.73, 11.52], [0.0, 3.47, 12.76], [-1.23, 1.74, 13.97], [0.01, 3.48, 15.2], [-1.2, 1.76, 16.43], [0.04, 3.55, 17.62], [1.44, 3.46, 29.22], [-1.01, 5.19, 29.02], [-3.51, 4.36, 27.83], [-0.96, 2.56, 27.84], [-1.02, 5.19, 26.26], [1.44, 3.46, 26.37], [-1.01, 2.59, 24.84], [-3.47, 4.33, 24.84], [1.44, 3.46, 23.43], [-1.01, 5.19, 23.35], [-3.42, 4.31, 21.95], [-1.04, 2.6, 21.9], [-1.11, 5.14, 20.31], [1.51, 3.49, 20.69], [-1.23, 1.98, 19.03], [-3.63, 4.9, 19.13]], "largest_force_eV_per_A": 0.042}, "run_times": ["structure search with the learned potential PET-MAD and D3 (46 atoms): 104 s on 16 vCPUs (AMD EPYC).", "r²SCAN+rVV10 relaxation of a slab in our DFT code, 7 runs (16 to 46 atoms): 34 to 1,080 s each on 16 vCPUs (AMD EPYC, Intel Xeon).", "r²SCAN+rVV10 single point of a slab in our DFT code, 7 runs (16 to 46 atoms): 13 to 674 s each on 16 vCPUs (AMD EPYC, Intel Xeon)."]}